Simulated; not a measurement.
{"formula": "K2Ca3Si3O10", "space_group": "C2/c", "property": "relaxed structure and formation energy", "method": {"name": "r²SCAN", "program": "dft", "known_error": "On oxides and halides in our tests, it missed measured formation enthalpies by 0.07 eV per atom and volumes by 1% on average. Its competing phases and elements may have used any of our builds. Put on one zero, their energies agreed within 0.13 meV per atom in nine of ten, but about one magnetic run in fifty ended in another state."}, "notes": ["A learned potential took the relaxation's first steps, and DFT finished it. No distortion of lower symmetry was looked for, except any that an order of spins or orbitals brings, so the crystal may be unstable against one.", "The hull is built from a list of measured and predicted phases of these elements, in the same method. Most of those were relaxed by a learned potential and then loosely by DFT, which in a few left the potential's cell as it was.", "A label such as Ca1 counts that element's sites, in the structure's order.", "The formation energy is relative to bcc K, fcc Ca, diamond Si and O₂ molecules.", "The gap in r²SCAN is typically 20 to 30% too narrow, by our tests."], "structure": {"cell": {"a": 10.35, "b": 10.584, "c": 9.818, "beta": 118.19}, "sites": [["K", "8f", 0.1462, 0.124, 0.0111], ["Ca", "4e", 0, 0.1309, 0.25], ["Ca", "8f", 0.1077, 0.3812, 0.4842], ["Si", "4e", 0, 0.6596, 0.25], ["Si", "8f", 0.2168, 0.1366, 0.7094], ["O", "8f", 0.0586, 0.4157, 0.9088], ["O", "8f", 0.1169, 0.3141, 0.2237], ["O", "8f", 0.1312, 0.2461, 0.7601], ["O", "8f", 0.1431, 0.1437, 0.52], ["O", "8f", 0.1893, 0.0022, 0.7697]], "relaxed_in": "r²SCAN", "before_relaxation": {"source": "a calculated one from the Materials Project", "space_group": "C2/c", "cell": {"a": 10.448, "b": 10.76, "c": 9.929, "beta": 117.8}, "sites": [["K", "8f", 0.1479, 0.1214, 0.011], ["Ca", "4e", 0, 0.1303, 0.25], ["Ca", "8f", 0.1028, 0.3811, 0.4779], ["Si", "4e", 0, 0.6593, 0.25], ["Si", "8f", 0.2142, 0.1383, 0.7076], ["O", "8f", 0.0556, 0.4162, 0.9076], ["O", "8f", 0.1188, 0.315, 0.2271], ["O", "8f", 0.1326, 0.2476, 0.763], ["O", "8f", 0.1404, 0.1467, 0.5191], ["O", "8f", 0.1849, 0.0047, 0.7666]]}}, "values": {"formation_energy_eV_per_atom": -3.064, "energy_above_hull_meV_per_atom": 0, "cohesive_energy_eV_per_atom": 5.86, "band_gap_eV": 5.69, "gap_is_direct": false, "least_direct_gap_eV": 5.71, "density_g_per_cm3": 3.1, "volume_Å3_per_atom": 13.17, "magnetic_order": "none", "dimensions_of_bonding": 3, "is_polar": false, "nearest_neighbours_Å": {"Si–O": 1.59, "Ca–O": 2.25, "K–O": 2.71}, "neighbours": {"K": "10 O at 2.71 to 3.24 Å and 5 Si at 3.23 to 3.37 Å [1 more O at 3.50 Å]", "Ca1": "6 O (4 at 2.35 and 2 at 2.36 Å) [CaO₆ octahedron, angles 70 to 106°]", "Ca2": "8 O at 2.25 to 2.97 Å", "Si1 and Si2": "4 O at 1.59 to 1.67 Å [SiO₄ tetrahedron, angles 106 to 120°]", "O1": "1 Si at 1.59 Å, 2 Ca at 2.25 and 2.43 Å and 2 K at 2.80 and 3.24 Å", "O2": "1 Si at 1.61 Å, 3 Ca (2 at 2.36 and 1 at 2.70 Å) and 1 K at 3.02 Å", "O3": "2 Si at 1.65 and 1.67 Å (160° apart), 3 K (1 at 2.71, 1 at 2.72 and 1 at 3.13 Å) and 1 Ca at 2.97 Å", "O4": "1 Si at 1.64 Å, 3 Ca (1 at 2.35, 1 at 2.54 and 1 at 2.61 Å) and 2 K at 2.83 and 2.87 Å", "O5": "1 Si at 1.62 Å, 2 Ca at 2.35 and 2.66 Å and 2 K at 2.71 and 2.91 Å"}, "shortest_distances_of_other_pairs_Å": {"Ca–Si": 3.2, "Si–Si": 3.27, "Ca–Ca": 3.34, "K–Ca": 3.34, "K–K": 3.5}, "lowest_mixture_of_other_formulas": [{"formula": "K4CaSi3O9", "space_group": "Ama2", "share_of_atoms": 0.472, "formation_energy_eV_per_atom": -2.776, "structure_is_by_analogy": true}, {"formula": "Ca8Si5O18", "space_group": "Pbcn", "share_of_atoms": 0.431, "formation_energy_eV_per_atom": -3.312, "structure_is_from": "the Materials Project"}, {"formula": "Ca2SiO4", "space_group": "Pnma", "share_of_atoms": 0.097, "formation_energy_eV_per_atom": -3.327, "structure_is_from": "the Materials Project"}], "energy_above_that_mixture_meV_per_atom": -3}, "notes_on_the_results": {"notes": ["Through its 6 O, Ca1 shares faces with 2 Ca, edges with 2 Ca, and corners with 6 Si. Through its 8 O, Ca2 shares a face with 1 Ca, edges with 4 Ca and 3 Si, and corners with 3 Si. Through its 4 O, Si1 shares edges with 2 Ca, and corners with 2 Ca and 2 Si (Si–O–Si 160°). Through its 4 O, Si2 shares edges with 2 Ca, and corners with 5 Ca and 1 Si (Si–O–Si 160°). That count leaves out K.", "Another structure of this formula, one from the Materials Project in space group P-1, lies 3 meV per atom below the crystal, which counts as a tie, and its volume is about 4% larger.", "The relaxed crystal is itself among the listed phases, one from the Materials Project, and the Materials Project or the COD lists a sample in its space group.", "No moments survive from a start with parallel spins.", "The band gap is indirect, from the zone-boundary point k = (0, 1, 0) to Γ. The least direct gap lies at Γ. Here k is in the reciprocal axes of the conventional cell."]}, "run_times": {"relaxation_and_ground_state": ["The learned potential PET-MAD, first guess at the structure, which DFT may not use (36 atoms): 19 s on 4 vCPUs (AMD EPYC).", "r²SCAN single point, 2 runs (36 atoms): 15 s (3×3×3 k-mesh, spin-polarised) and 17 s (100 k-points) on 16 vCPUs (AMD EPYC).", "r²SCAN relaxation (36 atoms, 3×3×3 k-mesh, 5 steps): 14 s on 16 vCPUs (AMD EPYC).", "r²SCAN single point with band energies, 2 runs (36 atoms, 3×3×3 k-mesh): 12 s (bands at 18 k-points) and 17 s (bands at 45 k-points) on 16 vCPUs (AMD EPYC).", "Together these used 21 vCPU-minutes."]}}